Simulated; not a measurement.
{"material": "amorphous C₆₁Si₂₈H₆N₅ at 2.060 g/cm³", "nominal_atomic_percent": {"C": 61.0, "H": 6.0, "N": 5.0, "Si": 28.0}, "how_its_cells_were_made": "Learned potentials (NEPs) cooled 6 melts of about 104 atoms (starting temperature 3800 to 4000 K) at 8.5 to 35 K/ps, at the stated density. Of several coolings of each, the amorphous one of lowest energy was annealed by the learned potential PET-MAD. The amorphous ones were 4 from NEP89. VASP, in r²SCAN+rVV10 without spin, then relaxed each glass's atoms at 0 K. Springs hindered gas molecules from forming while it was hot. The density is an input. So fast a quench leaves far more dangling bonds than a real film has, and the composition may really crystallise or unmix.", "cell": "Number 1 of 4. One cell's values scatter about the glass's.", "atoms_in_the_cell": {"C": 64, "H": 7, "N": 5, "Si": 29}, "structure": {"method": "A learned potential's quench, last relaxed in r²SCAN+rVV10 by our DFT code.", "cubic_cell_side_angstrom": 11.02, "positions_angstrom": {"C": [[0.23, 1.83, 1.99], [9.77, 10.29, 8.0], [10.5, 10.32, 2.96], [3.44, 2.2, 8.86], [9.4, 5.32, 7.02], [3.51, 1.79, 6.02], [1.76, 0.22, 5.73], [4.86, 9.34, 3.06], [8.58, 4.91, 3.08], [10.22, 3.08, 0.27], [1.93, 9.4, 7.38], [9.41, 9.75, 0.93], [1.38, 4.03, 1.14], [5.24, 4.37, 2.95], [1.81, 4.16, 8.76], [4.22, 10.4, 8.84], [2.14, 10.74, 6.99], [8.78, 9.93, 10.66], [1.92, 2.04, 3.92], [5.88, 5.81, 2.99], [9.87, 9.26, 3.58], [3.71, 5.67, 5.3], [1.56, 4.91, 10.99], [0.87, 4.71, 9.69], [0.88, 10.51, 4.94], [2.57, 3.16, 3.3], [7.59, 2.92, 1.63], [9.43, 4.3, 10.98], [6.85, 4.68, 5.84], [1.03, 8.68, 6.57], [7.35, 7.78, 9.2], [7.06, 10.64, 5.58], [9.77, 1.72, 0.13], [6.62, 0.41, 4.53], [5.77, 9.28, 2.02], [2.56, 3.09, 9.06], [6.69, 2.05, 7.5], [6.33, 2.17, 8.82], [0.8, 5.12, 6.87], [6.85, 1.92, 4.57], [2.49, 3.81, 2.0], [4.32, 7.41, 8.44], [0.43, 9.26, 5.44], [0.89, 1.32, 3.19], [3.94, 6.88, 5.0], [4.06, 6.14, 8.9], [10.08, 10.7, 1.65], [10.26, 8.71, 4.8], [0.22, 3.14, 1.29], [10.65, 5.15, 7.67], [4.76, 4.91, 8.33], [8.63, 7.92, 8.49], [2.42, 1.43, 5.22], [9.47, 5.14, 9.91], [7.95, 7.43, 5.17], [9.37, 7.88, 5.43], [10.37, 1.0, 1.21], [6.28, 8.34, 1.1], [0.44, 0.05, 3.68], [9.01, 0.37, 8.23], [6.7, 1.23, 9.97], [1.92, 4.56, 7.4], [4.25, 3.04, 5.81], [10.67, 5.04, 9.09]], "H": [[10.02, 9.99, 6.98], [9.34, 8.76, 1.36], [8.95, 8.86, 3.16], [3.54, 9.46, 5.39], [0.74, 5.46, 5.84], [0.76, 7.66, 6.83], [5.09, 6.47, 3.41]], "N": [[2.28, 7.85, 10.14], [5.52, 1.41, 2.09], [7.1, 5.71, 0.29], [4.25, 5.96, 0.74], [5.04, 3.3, 0.1]], "Si": [[0.65, 7.77, 10.71], [8.79, 2.09, 4.99], [7.38, 5.82, 4.19], [3.15, 8.8, 8.79], [4.2, 4.31, 1.34], [5.87, 6.57, 1.21], [6.24, 2.08, 0.62], [6.64, 8.76, 5.73], [5.71, 10.62, 9.74], [6.11, 2.95, 5.97], [4.5, 8.61, 4.68], [6.49, 5.43, 7.57], [9.05, 3.16, 2.9], [8.62, 4.18, 5.98], [3.03, 6.21, 10.54], [7.96, 0.82, 6.8], [4.93, 3.31, 9.39], [8.59, 0.7, 10.03], [5.74, 10.91, 2.9], [9.86, 9.02, 9.34], [3.67, 4.52, 6.81], [7.1, 8.98, 10.62], [8.09, 4.67, 1.25], [6.05, 7.7, 7.77], [6.32, 2.77, 2.98], [7.72, 5.9, 9.67], [8.82, 7.03, 6.87], [3.5, 0.7, 7.73], [3.92, 4.0, 4.23]]}}, "density": {"method": "It's an input.", "g_per_cm3": 2.06}, "pressure": {"method": "The static pressure at that density, in r²SCAN+rVV10 by our DFT code.", "known_error": "It was within 1.5 GPa of VASP's in 19 films. It depends on the quench, and isn't a prediction of a deposited film's stress.", "gpa": -2.9}, "thermal_conductivity": {"method": "Calculated by the harmonic theory of Allen and Feldman, in r²SCAN+rVV10 without spin, by our plane-wave PAW DFT code. That relaxed the cell's atoms again at its volume, to 0.003 eV/Å, and found its force constants by perturbation theory, at 500 eV and the k-point (¼, ¼, ¼). They were interpolated to 4×4×4 wavevectors. The long-ranged forces of the Born charges are left out in this cell, where the filled and empty levels at that k-point, which may be a defect's, lie within 0.5 eV, and the levels there are smeared by 0.05 eV. A mode's diffusivity sums its couplings to the others by the heat flux, and we gave that sum's delta function a Gaussian's standard deviation of 1.9 meV, which is four spacings of the lower half of the modes. The modes have Bose–Einstein statistics, and the structure is frozen at every temperature. Anharmonicity, the long free paths of sound waves, any electrons' heat and a film's interfaces are left out.", "known_error": "It failed its check, and can read far too low. For 17 films of silicon nitride, silicon and carbon at room temperature, it gave a median 0.7 of the measured value, and 0.4 to 1.0 for eight in ten. It told them apart no better than one constant does. Hydrogenated silicon came out at a third of the measured value, and a bulk diamond-like carbon at under a tenth. Three carbon films read 0.8 to 1.5 at room temperature, and 0.4 to 0.9 at 100 K.", "cautions": ["Some of these results are doubtful; see the notes after them."], "at_300_k_w_per_m_k": 0.893, "along_x_y_and_z_at_300_k_w_per_m_k": [0.72, 0.865, 1.09], "by_temperature_w_per_m_k": {"100 K": 0.375, "150 K": 0.577, "200 K": 0.721, "250 K": 0.822, "300 K": 0.893, "400 K": 0.98, "500 K": 1.03, "600 K": 1.06}, "notes_on_the_results": {"cautions": ["In this cell, halving or doubling the Gaussian changes the value at 100 K by 10%."]}}, "notes_on_the_results": {"remarks": ["2 of the 6 melts ended with crystallites or stacked layers, and are left out.", "The cells that count have small voids, as 2% of their volume lies over 2.5 Å from any atom."]}, "run_times": ["r²SCAN+rVV10 relaxation, perturbation theory and Allen–Feldman sums in our DFT code (105 atoms): 503 s on 16 vCPUs (AMD EPYC)."]}